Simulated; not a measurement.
{"formula": "Y3RuIn3Sn2", "space_group": "P-62m", "property": "relaxed structure and formation energy", "method": {"name": "r²SCAN", "program": "dft", "known_error": "On alloys and other crystals with few anions or none in our tests, it missed measured formation enthalpies by 0.05 eV per atom and volumes by 1.5% on average. Its competing phases and elements may have used one too. Put on one zero, their energies agreed within 0.13 meV per atom in nine of ten, but about one magnetic run in fifty ended in another state."}, "notes": ["A learned potential took the relaxation's first steps, and DFT finished it. No distortion of lower symmetry was looked for, except any that an order of spins or orbitals brings, so the crystal may be unstable against one.", "The values with spin–orbit coupling rest on a further run, with no atom moved. All the others leave it out.", "The hull is built from a list of measured and predicted phases of these elements, in the same method. Most of those were relaxed by a learned potential and then loosely by DFT, which in a few left the potential's cell as it was.", "In our tests the cohesive energies of 22 transition metals missed by 0.4 eV per atom on average, and a compound carries its elements' errors in proportion.", "The states at the Fermi level are averaged over about 0.1 eV.", "Our list of phases has no other structure of this formula, so none was compared.", "r²SCAN puts grey tin, the reference for Sn, about 0.1 eV per atom too far below white tin, the metal (against the real difference in Mehl et al., arXiv:2010.07168). So a metal's formation energy can be about 0.1 eV too high for each Sn atom, as our fit to measured intermetallics also finds, with a wide scatter. That changes its energy above the hull only where elemental Sn is a competing phase."], "values": {"formation_energy_eV_per_atom": -0.667, "energy_above_hull_meV_per_atom": 0, "cohesive_energy_eV_per_atom": 4.26, "band_gap_eV": 0.0, "states_at_fermi_level_per_eV_per_atom": 0.24, "unenhanced_sommerfeld_coefficient_mJ_per_K2_per_mol_of_atoms": 0.56, "density_g_per_cm3": 7.22, "volume_Å3_per_atom": 24.28, "magnetic_order": "none", "formation_energy_with_spin_orbit_eV_per_atom": -0.671, "band_gap_with_spin_orbit_eV": 0.0, "states_at_fermi_level_with_spin_orbit_per_eV_per_atom": 0.24, "dimensions_of_bonding": 3, "is_polar": false, "nearest_neighbours_Å": {"Ru–In": 2.82, "Y–Ru": 2.94, "In–Sn": 2.97}, "neighbours": {"Y": "1 Ru at 2.94 Å, 4 Sn at 3.22 Å and 6 In (4 at 3.38 and 2 at 3.61 Å)", "Ru": "6 In at 2.82 Å and 3 Y at 2.94 Å", "In": "2 Ru at 2.82 Å, 2 Sn at 2.97 Å, 2 In at 3.04 Å and 6 Y (4 at 3.38 and 2 at 3.61 Å)", "Sn": "3 In at 2.97 Å and 6 Y at 3.22 Å"}, "lowest_mixture_of_other_formulas": [{"formula": "YIn3", "space_group": "Pm-3m", "share_of_atoms": 0.444, "formation_energy_eV_per_atom": -0.528, "structure_is_from": "the Materials Project"}, {"formula": "YRuSn", "space_group": "P4/nmm", "share_of_atoms": 0.333, "formation_energy_eV_per_atom": -0.623, "structure_is_from": "Alexandria"}, {"formula": "YSn", "space_group": "Cmcm", "share_of_atoms": 0.222, "formation_energy_eV_per_atom": -0.853, "structure_is_by_analogy": true}], "energy_above_that_mixture_meV_per_atom": -35}, "structure": {"cell": {"a": 7.553, "c": 4.423}, "sites": [["Y", "3f", 0.3893, 0, 0], ["Ru", "1a", 0, 0, 0], ["In", "3g", 0.7678, 0, 0.5], ["Sn", "2d", "1/3", "2/3", 0.5]], "relaxed_in": "r²SCAN", "before_relaxation": {"source": "a calculated one from the Alexandria database", "space_group": "P-62m", "cell": {"a": 7.577, "c": 4.432}, "sites": [["Y", "3f", 0.3926, 0, 0], ["Ru", "1a", 0, 0, 0], ["In", "3g", 0.7663, 0, 0.5], ["Sn", "2d", "1/3", "2/3", 0.5]]}}, "notes_on_the_results": {"notes": ["The formation energy is relative to hcp Y (ferromagnetic in r²SCAN, unlike the real metal; the moments lower it by about 40 meV per atom), hcp Ru, tetragonal In and grey Sn.", "The relaxed crystal is itself among the listed phases, one from Alexandria.", "No lower state came from starting with parallel spins.", "It has no gap, as the valence and conduction bands overlap, by at least 0.61 eV.", "With spin–orbit coupling it has no gap, as the valence and conduction bands overlap by at least 0.60 eV. Without it there is none, as they overlap by at least 0.61 eV. The two overlaps come from different k-points, so a change in them needn't all be the coupling's."]}, "run_times": {"relaxation_and_ground_state": ["The learned potential PET-MAD, first guess at the structure, which DFT may not use (9 atoms): 17 s on 4 vCPUs (AMD EPYC).", "r²SCAN single point, 5 runs (9 atoms): from 12 s (200 k-points, light settings) to 26 s (539 k-points) on 4 vCPUs (AMD EPYC), summing to 1.7 min.", "r²SCAN relaxation (9 atoms, 225 k-points, 3 steps): 23 s on 4 vCPUs (AMD EPYC).", "r²SCAN single point with band energies, 2 runs (9 atoms, 243 k-points): 17 s (bands at 116 k-points) and 25 s (bands at 308 k-points) on 16 vCPUs (AMD EPYC).", "r²SCAN single point with band energies, 2 runs (9 atoms, 243 k-points): 21 s (bands at 20 k-points) and 21 s (bands at 15 k-points) on 4 vCPUs (AMD EPYC).", "r²SCAN single point with density of states (9 atoms, 112 k-points, 896-point k-mesh for the density of states): 25 s on 4 vCPUs (AMD EPYC).", "r²SCAN+SOC single point with density of states (9 atoms, 112 k-points, 896-point k-mesh for the density of states): 37 s on 16 vCPUs (AMD EPYC).", "r²SCAN+SOC single point with band energies (9 atoms, 112 k-points, bands at 11 k-points): 17 s on 16 vCPUs (AMD EPYC).", "Together these used 40 vCPU-minutes."]}}